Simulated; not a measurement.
{"material": "amorphous Sb₄₁Ge₂₅Te₃₄", "family": "selector and phase-change alloys", "design": {"base": "Sb", "second": "Ge", "second_percent": 25, "third": "Te", "third_percent": 34, "fourth": null, "fourth_percent": 0}, "nominal_atomic_percent": {"Ge": 25.0, "Sb": 41.0, "Te": 34.0}, "method": "A learned potential (a NEP) cooled 6 melts of about 100 atoms (starting temperature 1200 K) at 0.7 K/ps, under 0.3 GPa, and another, PET-MAD, annealed them. r²SCAN+rVV10 then relaxed each glass's atoms and volume at 0 K. The melts were cooled under a load, which was chosen to bring six trial glasses near their measured densities. So fast a quench leaves more disorder than a real glass has, and the composition may really crystallise or unmix. The cells were relaxed in r²SCAN+rVV10 at one k-point, without spin, first by VASP and then more tightly by our DFT code, which moved a cell's atoms by up to 0.41 Å. The density, the neighbours, the spectrum and HSE06's levels are our DFT code's, of the cells as it left them. The moduli, the formation energy and any dielectric constant are VASP's, of the cells as VASP had left them. A cell counts as relaxed if no force is over 0.15 eV/Å. A learned potential proposes how the ions follow a strain or a field, and directions in which it slides are pinned. That can leave one cell's modulus a fifth too high. The moduli are Voigt's averages, an upper bound. Neighbours are counted within 0.4 Å of the sum of their covalent radii but not across four-membered rings, and their means are over the atoms. The mean bond length averages each kind of bond's median. The formation energy is from the elements' crystals and molecules, whose runs had their own cutoff and k-meshes, with no correction. The electrons' responses are plain r²SCAN's. The spectrum is our DFT code's, of independent electrons on a 2×2×2 mesh, with the empty bands raised by HSE06's shift. Tauc's line is fitted where α is 100,000 to 400,000 per cm. The index is at 1550 nm, from that spectrum alone. The index leaves out the defects' absorption, below the Tauc gap or under 0.25 eV in r²SCAN. A nearly gapless cell's index can be a fifth from the others'. The gap between a cell's HSE06 levels is left out where its gap at Γ in r²SCAN+rVV10 is under 0.25 eV, as such a cell may have a lower state with spin. In plain r²SCAN the mean gap of the cells whose HSE06 gaps are given is 0.32 eV at Γ, but 0.04 eV on the spectrum's mesh, so a gap at Γ can overstate a cell's band gap.", "check_against_measurements": {"summary": "Against measurements on chalcogenide films and glasses, this method's mean error, and its root-mean-square error in a change, were: density 3% low and 4% (32 cases, and 1 with no value); Young's modulus 14% low and 20% (32 cases); index 7% high and 11% (18 cases); dielectric constant κ 4% high and 24% (8 cases, and 2 with no value); Tauc gap 22% low and 29% (27 cases). Over amorphous materials of all sorts, they were 1% high and 2% for 50 bond lengths, and 1% high and 13% for 53 coordination numbers. Between like materials the Tauc gap did no better than predicting no change. There were too few cases to judge dielectric constant κ. No formation energy or thermal conductivity was compared. The check didn't have our DFT code's relaxation, spectra and levels, so the errors with those are untested.", "properties": {"density": {"bar": "met", "least_change_taken_as_resolved": "10%"}, "Young's modulus": {"bar": "missed, with an error in a change of 20%, against a bar of 13% and 44% for predicting no change", "least_change_taken_as_resolved": "22%"}, "refractive index": {"bar": "missed, with an error in a change of 11%, against a bar of 3.5% and 22% for predicting no change", "least_change_taken_as_resolved": "13%"}, "mean bond length": {"bar": "missed, with an error in a change of 2.7% among films, against a bar of 2% and 22% for predicting no change", "least_change_taken_as_resolved": "4%"}, "mean coordination number": {"bar": "missed, with an error in a change of 13% (15% among films), against a bar of 10% and 69% for predicting no change", "least_change_taken_as_resolved": "17%"}}, "failed": {"Tauc gap, between like materials": "an error in a change of 29%, against a bar of 9% and 24% for predicting no change"}}, "density_g_per_cm3": {"mean": 5.879, "standard_error": 0.035, "cells": 6}, "youngs_modulus_gpa": null, "refractive_index": {"mean": 5.517, "standard_error": 0.101, "cells": 6}, "mean_coordination": {"mean": 3.027, "standard_error": 0.008, "cells": 6}, "mean_bond_length_angstrom": {"mean": 2.775, "standard_error": 0.005, "cells": 6}, "formation_energy_ev_per_atom": {"mean": 0.087, "standard_error": 0.004, "cells": 6}, "reuss_lower_bound_on_youngs_modulus_gpa": null, "neighbours": {"Ge": {"Ge": {"number": 0.947, "median_distance_angstrom": 2.504}, "Sb": {"number": 1.3, "median_distance_angstrom": 2.709}, "Te": {"number": 1.513, "median_distance_angstrom": 2.691}}, "Sb": {"Ge": {"number": 0.793, "median_distance_angstrom": 2.709}, "Sb": {"number": 1.463, "median_distance_angstrom": 2.913}, "Te": {"number": 0.955, "median_distance_angstrom": 2.886}}, "Te": {"Ge": {"number": 1.113, "median_distance_angstrom": 2.691}, "Sb": {"number": 1.152, "median_distance_angstrom": 2.886}}}, "each_cells_hse06_gap_between_levels_at_gamma_ev": [0.419, null, 0.505, null, 0.527, 0.465], "hse06_shift_of_the_spectrum_ev": 0.193, "each_cells_refractive_index": [5.662, 5.693, 5.53, 5.27, 5.777, 5.171], "notes_on_the_results": {"why_null": "Values of youngs_modulus_gpa and reuss_lower_bound_on_youngs_modulus_gpa that aren't known to be sound are left out.", "remarks": ["Cell 1 gave no response to a field. As VASP had left it, its gap in r²SCAN is under 0.25 eV, which is too narrow for a finite field.", "Cell 2 gave no response to a field. As VASP had left it, its gap in r²SCAN is under 0.25 eV, which is too narrow for a finite field.", "Cell 3 gave no response to a field. As VASP had left it, its gap in r²SCAN is under 0.25 eV, which is too narrow for a finite field.", "Cell 4 gave no response to a field. As VASP had left it, its gap in r²SCAN is under 0.25 eV, which is too narrow for a finite field.", "HSE06's highest filled and lowest empty levels at Γ may be a defect's.", "HSE06's shift is how much further apart it puts the six levels on each side of the gap, on average, than r²SCAN does.", "No Tauc gap is given, since the fitted line ends below the cells' lowest transitions.", "The cells that have a spectrum have a mean density of 5.879 g/cm³.", "These cells' mean spectrum absorbs at the index's wavelength (α is about 100,000 cm⁻¹), so that figure is the real part."]}, "run_times": ["melt and quench on a learned NEP in LAMMPS, and an anneal on PET-MAD-S 1.6, 6 runs (97 to 103 atoms): 850 to 999 s each on 4 vCPUs (AMD EPYC).", "r²SCAN+rVV10 relaxation in our DFT code, 6 runs (97 to 103 atoms): 84 to 146 s each on 8 vCPUs (AMD EPYC).", "r²SCAN optical spectrum and HSE06 levels in our DFT code, 6 runs (97 to 103 atoms): 107 to 221 s each on 16 vCPUs (AMD EPYC)."]}